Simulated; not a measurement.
{"title": "Selective deposition: a molecule's loss from a full layer of BuPO₃H₂ [butylphosphonic acid] on bare Pt(111), by heat", "notation": "A star marks what is bound to the surface. Where an atom or a bond is called the face's, it may be the layer's.", "scope": "Only a few sorts of loss were searched, and “the by-product” is whatever leaves the layer. The molecule's going back as it came isn't among them. No other isomer of what leaves was searched.", "series": [{"series": "Selective deposition: a molecule's loss from a layer of BuPO₃H₂ [butylphosphonic acid] on each surface, by heat", "what_changes": "the surface"}, {"series": "Selective deposition: a molecule's loss from a layer of each inhibitor on bare Pt(111), by heat", "what_changes": "the inhibitor"}], "method": {"slab": "The slab was cut from the bulk crystal, with 4 atomic layers. The lowest 2 are held at the bulk's places. Its pattern was then repeated in a wider cell. It carries a layer of PC₄H₁₀O₃ from BuPO₃H₂, held by C–Pt bonds (BuPO₃H₂ → PC₄H₁₀O₃* + ½ H₂), with 8 in the cell, or 4.8 per nm². Learned potentials proposed that packing, and it's full by our own criterion. For each sort of loss up to three molecules were tried, from the half that the potential finds better held (or the nearest pairs, for a disulfide), and the easiest is given. A weaker one may go sooner, and the last ones later. For this record DFT relaxed all but the 50 held atoms of the slab's 244 (Pt₁₀₀P₈C₃₂H₈₀O₂₄), in a periodic cell of 13.88 by 13.88 Å at 120° (1.67 nm²) that is 30 Å high.", "dft": "Plane-wave PAW DFT, with a cutoff of 570 eV (around which the plane waves fade out), a 2×2 mesh of k-points shifted from Γ by 0.5 and 0.5 of a step, Gaussian smearing of 0.2 eV and a dipole correction. Each gas is one molecule in a box, at the same cutoff. Structures were converged on r²SCAN+rVV10's own forces, to 0.03 eV/Å unless a doubt says otherwise, by our optimiser, in which a learned potential only chooses the next point. Each energy is then a single point with a search for lower electronic states, magnetic ones included. The values in optB88-vdW, rev-vdW-DF2 and RPBE are such single points on r²SCAN+rVV10's structures, and not those methods' own minima or saddles. RPBE has no dispersion term, so can put a state that dispersion binds, as it does a large adsorbed molecule, far too high.", "search_for_reactions": "The sorts of reaction were chosen by rule, from the molecule's groups and the face's sites. Each was searched with the potential PET-MAD (PET-MAD-S 1.6, learned from r²SCAN without spin), with D3(BJ) added, from many conformers at a few sites of each kind, by climbing from half-made bonds and by driving them. DFT followed the likeliest paths of the likeliest sorts, going by their tops and by how firmly their products are held. A product is its own path's, and a lower one may lie at another site. A saddle has a negative curvature in DFT, and was followed down on both sides. No barrier was searched for between the layer and a path's own start. A lower path, or another reaction altogether, may exist.", "warnings": "The optimiser's points go through the program's interface for dynamics, which can warn of a trajectory's energy whenever the search jumps to an unrelated structure. A real change of electronic state at a given structure shows against its single point, and is then listed as a doubt.", "states": "All of these are r²SCAN+rVV10's, unless a key names another method. An atom's number is its place in the cell, and a bonded neighbour is any atom within about 1.3 times the sum of the covalent radii, which at a saddle can be a mere contact. Energies count from the surface before the step, with any arriving gas far away. An imaginary wavenumber is from DFT's curvature along a direction that the optimiser's model gave, so its size is a lower limit. Where a molecule has no bound empty level, its LUMO is a state of its box. The dipole is the whole cell's, and is positive where its positive end is on top. Lists of vibrations hold the other atoms still, and so can give a smaller imaginary one. Positions are those of the molecule and the atoms that hold it, with the vacuum along +z."}, "known_errors": ["This method's transition states missed our check against measurements: r²SCAN+rVV10 put 18 of 19, mostly of small molecules on silicon and metals, lower against the gas than experiments do, and was off by 0.38 eV on average (76% of their mean size, or 3.7 decades in a rate at 250 °C), and rev-vdW-DF2 by 0.30 eV (59%). A second check judged r²SCAN+rVV10's mean errors by pass marks that we fixed beforehand. Its measurements are mostly of small molecules, and its desorptions mostly of weakly bound ones, near 200 K. The 55 free-energy barriers to desorption from metals were 22% off, mostly too high, which passes, but is no better than guessing one value for all (rev-vdW-DF2 was 30% off, mostly too low, and misses). Without Au and Ag r²SCAN+rVV10's error is 32%, which would miss. The 31 on bare oxides and graphite were 18% off, which passes (rev-vdW-DF2 was 29% off, and misses). The 20 prefactors of desorption were 1.5 decades off, mostly too high, which only just passes, but is no better than guessing one value for all. The 16 free-energy barriers to a first reaction on metals were 26% off, mostly too low, which misses (rev-vdW-DF2 was 26% off, mostly too low, and misses). The 14 free-energy barriers to a layer's decomposition on metals were 51% off, mostly too high, which misses, and is no better than guessing one value for all (rev-vdW-DF2 was 50% off, and misses). The worst was four times too high, in a perfect layer that left its fragments no free site, and 3 more layers gave no value. The 10 chances that a precursor reacts at a collision were 4.2 decades off, too high in 8, which misses, and is no better than guessing one value for all (rev-vdW-DF2 was 4.0 decades off, too high in 8, and misses). About half of those references are our estimates from the dose that saturates a face, whereas the calculation is for its best site. The 12 chances that H₂ or CH₄ reacts at a collision with a metal were 1.6 decades off, too high in 12, which passes (rev-vdW-DF2 was 1.0 decades off, too high in 10, and passes). The 43 full layers' densities were 27% off, which misses. On metals the outcome was right for 42 of 43 molecules that react on heating, and 18 of 27 that leave whole, which misses. Another 5 of its slowest cases hadn't ended. No rate was checked for a precursor of Mo, Ru or Hf, on a native oxide, or for any precursor on a layer.", "Outside the rates, energies are electronic ones, extrapolated to no smearing, with no zero-point, thermal or entropy terms and no spin–orbit coupling. They hold for this slab and coverage, and the slab's size wasn't varied for this case.", "The layer is one small, perfect patch, and its neighbours' rearranging adds noise to every energy. A molecule beside a gap, a step or an earlier loss may go much sooner. One that has made further bonds to the face or to its neighbours, which this layer leaves out, may go much later.", "These are calculated steps on ideal slabs, and no forecast of whether or where a film grows, even where the methods agree. A rule that we built on such steps called 22 of 50 published cases of selective deposition rightly (44%), where always saying “no selectivity” gets 25."], "doubts": ["An acid's layer on a metal may also decompose by P–O or C–H scission, which wasn't searched, and so may go far sooner than this."], "reactions": [{"sort": "loss of a β hydrogen", "equation": "C₄H₁₀O₃P* → C₄H₉O₃P + H*", "reacting_bonds": {"where_the_path's_search_began": "with that hydrogen brought to a Pt atom bonded to one C and nine Pt, for the first molecule that was tried", "bonds_to_break": ["C156–H166"], "pairs_that_the_search_drew_together": ["H166–Pt82"], "bonds_free_to_break_or_stay": ["C155–Pt82"]}, "outcome": "One saddle was found on the path.", "doubts": ["Some of these results are doubtful; see the notes after them."], "reference": "Its energies count from another form of the surface, 0.02 eV below the prepared one in r²SCAN+rVV10.", "values": [{"quantity": "energy of the highest saddle, from the surface before it", "eV": {"r²SCAN+rVV10": 0.86, "optB88-vdW": 0.89, "rev-vdW-DF2": 0.85, "RPBE": 1.16}, "agreement": "The slab's 3 methods with dispersion agree on the sign, and span 0.04 eV, or 5% of r²SCAN+rVV10's value. RPBE, without dispersion, has the same sign as r²SCAN+rVV10."}, {"quantity": "reaction energy with all the products on the surface, from the surface before it", "eV": {"r²SCAN+rVV10": 0.5, "optB88-vdW": 0.62, "rev-vdW-DF2": 0.57, "RPBE": 0.92}, "agreement": "The slab's 3 methods with dispersion agree on the sign, and span 0.12 eV, or 24% of r²SCAN+rVV10's value. RPBE, without dispersion, has the same sign as r²SCAN+rVV10."}, {"quantity": "reaction energy with the by-product in the gas, from the surface before it", "eV": {"r²SCAN+rVV10": 3.19, "optB88-vdW": 3.23, "rev-vdW-DF2": 2.91, "RPBE": 0.62}, "agreement": "The slab's 3 methods with dispersion agree on the sign, and span 0.32 eV, or 10% of r²SCAN+rVV10's value. RPBE, without dispersion, has the same sign as r²SCAN+rVV10."}, {"quantity": "desorption energy of the by-product, which includes the surface's relaxation afterwards, with no barrier searched for", "eV": {"r²SCAN+rVV10": 2.68, "optB88-vdW": 2.61, "rev-vdW-DF2": 2.35, "RPBE": -0.3}, "agreement": "The slab's 3 methods with dispersion agree on the sign, and span 0.33 eV, or 12% of r²SCAN+rVV10's value. RPBE, without dispersion, has the opposite sign to r²SCAN+rVV10."}], "states": [{"state": "the path's start", "is": "a minimum", "energy_eV": 0.0, "lengths_Å": {"C156–H166": 1.1, "H166–Pt82": 3.06, "C155–Pt82": 2.07}}, {"state": "the saddle", "is": "a saddle", "energy_eV": 0.86, "lengths_Å": {"C156–H166": 1.79, "H166–Pt82": 2.84, "C155–Pt82": 2.17}, "imaginary_wavenumber_per_cm": 437, "bonded_neighbours_Å": {"Pt82": "C155 2.17, 9 Pt at 2.77 to 2.89", "C155": "H163 1.09, H164 1.09, C156 1.41, Pt82 2.17", "C156": "H165 1.09, C155 1.41, C157 1.50", "H166": "Pt79 1.60"}, "bader_charges_e": {"Pt82": 0.07, "C155": -0.06, "C156": -0.04, "H166": 0.0}, "work_function_eV": 6.32, "dipole_e_Å": -0.46, "other_bonds_since_the_reactants": "Pt79–H166 formed"}, {"state": "the path's end", "is": "a minimum", "energy_eV": 0.5, "lengths_Å": {"C156–H166": 2.61, "H166–Pt82": 3.21, "C155–Pt82": 2.17}, "bonded_neighbours_Å": {"Pt82": "C155 2.17, C156 2.24, 9 Pt at 2.80 to 3.04", "C155": "H163 1.08, H164 1.08, C156 1.40, Pt82 2.17", "C156": "H165 1.09, C155 1.40, C157 1.51, Pt82 2.24", "H166": "Pt79 1.54"}, "bader_charges_e": {"Pt82": 0.08, "C155": -0.07, "C156": -0.04, "H166": -0.01}, "work_function_eV": 6.35, "dipole_e_Å": -0.48, "other_bonds_since_the_reactants": "Pt79–H166 and Pt82–C156 formed"}, {"state": "the surface after the step", "is": "a minimum", "lengths_Å": {"H166–Pt82": 2.98}, "bonded_neighbours_Å": {"Pt82": "9 Pt at 2.75 to 2.79", "H166": "Pt79 1.55"}, "bader_charges_e": {"Pt82": -0.06, "H166": -0.01}, "work_function_eV": 6.15, "dipole_e_Å": -0.3, "other_bonds_since_the_reactants": "Pt79–H166 and O124–H154 formed, and O144–H154 parted"}, {"state": "the leaving gas", "is": "a molecule of PC₄H₉O₃", "bonded_neighbours_Å": {"C155": "H163 1.08, H164 1.08, C156 1.33", "C156": "H165 1.09, C155 1.33, C157 1.50"}, "bader_charges_e": {"C155": -0.06, "C156": -0.05}, "homo_lumo_gap_eV": {"r²SCAN+rVV10": 5.84}}], "vibrations_at_its_top": {"method": "r²SCAN+rVV10, harmonic, with imaginary wavenumbers written as negative", "moving_atoms": "C4H12O5P", "zero_point_energy_less_the_reactants_eV": -0.18, "wavenumbers_per_cm": [3142, 3135, 3124, 3073, 3054, 3022, 3018, 3016, 2946, 2888, 2860, 1796, 1466, 1439, 1430, 1392, 1321, 1304, 1241, 1225, 1193, 1184, 1162, 1155, 1141, 1119, 1102, 1050, 1032, 956, 950, 946, 929, 917, 896, 877, 865, 824, 813, 775, 749, 713, 672, 606, 538, 479, 446, 438, 424, 414, 397, 345, 322, 319, 308, 300, 241, 224, 166, 151, 135, 132, 108, 81, 77, -435]}, "positions_Å": {"the saddle": "Pt79 -4.15 13.63 12.94; Pt82 -2.77 11.20 12.94; C155 -2.88 10.97 15.10; C156 -3.52 12.06 15.74; C157 -2.73 12.99 16.61; C158 -3.52 13.75 17.68; P159 -4.11 12.73 19.05; O160 -3.01 11.84 19.54; O161 -4.62 13.67 20.18; O162 -5.31 11.92 18.45; H163 -1.83 10.83 15.36; H164 -3.46 10.05 15.08; H165 -4.59 12.00 15.89; H166 -3.96 13.27 14.49; H167 -1.97 12.38 17.12; H168 -2.17 13.69 15.99; H169 -2.87 14.50 18.14; H170 -4.38 14.28 17.25; H171 -5.41 14.26 19.99; H172 -6.12 11.78 19.04", "the surface after the step": "Pt79 -4.15 13.61 12.91; Pt82 -2.76 11.20 12.77; H166 -3.95 13.37 14.42"}, "notes_on_the_results": {"doubts": ["By the surface after the step, O124–H154 formed, and O144–H154 parted too. The energies include that."]}}], "rates": {"about": "Rates are by transition-state theory, from each named method's energies on r²SCAN+rVV10's structures, with a value for each temperature. The spread is the range of the methods' logarithms. rev-vdW-DF2 and optB88-vdW are close kin, so their agreement shows little. Gases are ideal, with their translation, rigid rotation, symmetry number and spin. Calculated vibrations are r²SCAN+rVV10's harmonic ones, of the whole molecule and of the surface's light atoms that it engages. A small imaginary one counts as real, and any under 50 cm⁻¹ is raised to that. Every site is taken to cover 0.2 nm², to match the calculated one, to ignore its neighbours and to trap each molecule that strikes it while it's empty. Desorption follows from that by detailed balance. “At once” marks a constant over kT/h, about 10¹³ s⁻¹, where this theory fails and no spread is given. A reaction's rate is how fast an unreacted site is converted for good, if that were its only reaction. A layer's group that leaves as a molecule counts as lost only once it's in the gas. Tunnelling, other conformers and a weakly bound molecule's free gliding are left out, so the spread isn't the whole error. These are single steps on an ideal face, and not rates of growth.", "celsius": [150, 250, 350, 450], "reactions": [{"equation": "C₄H₁₀O₃P* → C₄H₉O₃P + H*", "vibrations": "calculated", "over_its_transition_state": {"log10_prefactor_per_second_at_250_C": 13.2, "arrhenius_activation_energy_eV_at_250_C": {"r²SCAN+rVV10": 0.73, "rev-vdW-DF2": 0.72, "optB88-vdW": 0.76}, "log10_rate_constant_per_second": {"r²SCAN+rVV10": [4.6, 6.2, 7.3, 8.2], "rev-vdW-DF2": [4.6, 6.2, 7.4, 8.2], "optB88-vdW": [4.1, 5.9, 7.1, 7.9], "spread": [0.5, 0.3, 0.3, 0.3]}}, "log10_reverse_rate_constant_per_second": {"r²SCAN+rVV10": [9.6, 10.2, 10.7, 11.0], "rev-vdW-DF2": [10.4, 10.9, 11.2, 11.5], "optB88-vdW": [10.6, 11.0, 11.3, 11.6], "spread": [1.0, 0.8, 0.6, 0.6]}, "desorption_of_its_by_product": {"log10_prefactor_per_second_at_250_C": 21.3, "arrhenius_activation_energy_eV_at_250_C": {"r²SCAN+rVV10": 2.6, "rev-vdW-DF2": 2.26, "optB88-vdW": 2.53}, "log10_rate_constant_per_second": {"r²SCAN+rVV10": [-9.6, -3.7, 0.3, 3.2], "rev-vdW-DF2": [-5.7, -0.5, 3.0, 5.5], "optB88-vdW": [-8.8, -3.0, 0.9, 3.7], "spread": [3.9, 3.2, 2.7, 2.3]}}, "log10_rate_per_site_per_second": {"r²SCAN+rVV10": [-14.7, -7.7, -3.0, 0.3], "rev-vdW-DF2": [-11.4, -5.1, -0.8, 2.2], "optB88-vdW": [-15.2, -8.2, -3.4, 0.0], "spread": [3.8, 3.1, 2.6, 2.2]}}]}, "run_times": ["r²SCAN+rVV10 relaxation, with the learned potential PET-MAD choosing the steps, 3 runs (227 to 244 atoms): 1,000 to 2,247 s each on 16 vCPUs (Intel Xeon).", "a run of the DFT code that needed more memory, 6 runs (227 to 244 atoms): 1,346 to 4,469 s each on 16 vCPUs (AMD EPYC, Intel Xeon).", "r²SCAN+rVV10 single point, with a search for lower electronic states, 6 runs (227 to 244 atoms): 1,142 to 3,670 s each on 32 vCPUs (AMD EPYC, Intel Xeon).", "search for the step's paths with the learned potential PET-MAD and D3(BJ) (244 atoms): 3,791 s on 32 vCPUs (AMD EPYC).", "r²SCAN+rVV10 search for saddles and their ends in the DFT code, with the learned potential PET-MAD choosing the steps (244 atoms): 6,337 s on 16 vCPUs (AMD EPYC).", "r²SCAN+rVV10 relaxation of a molecule in the DFT code, with the learned potential PET-MAD choosing the steps (17 atoms): 42 s on 8 vCPUs (AMD EPYC).", "r²SCAN+rVV10 single point of a molecule in the DFT code, with a search for lower electronic states (17 atoms): 129 s on 8 vCPUs (Intel Xeon).", "rev-vdW-DF2 single point of a molecule in the DFT code, with a search for lower electronic states (17 atoms): 49 s on 8 vCPUs (AMD EPYC).", "optB88-vdW single point of a molecule in the DFT code, with a search for lower electronic states (17 atoms): 49 s on 8 vCPUs (AMD EPYC).", "RPBE single point of a molecule in the DFT code, with a search for lower electronic states (17 atoms): 29 s on 8 vCPUs (AMD EPYC).", "rev-vdW-DF2 single point, with a search for lower electronic states (244 atoms): 4,516 s on 16 vCPUs (AMD EPYC).", "optB88-vdW single point, with a search for lower electronic states (244 atoms): 5,807 s on 16 vCPUs (Intel Xeon).", "RPBE single point, with a search for lower electronic states (244 atoms): 1,765 s on 16 vCPUs (Intel Xeon).", "rev-vdW-DF2 single points on 3 structures in the DFT code, with a search for lower electronic states (244 atoms): 8,143 s on 16 vCPUs (Intel Xeon).", "optB88-vdW single points on 3 structures in the DFT code, with a search for lower electronic states (244 atoms): 15,733 s on 16 vCPUs (Intel Xeon).", "RPBE single points on 3 structures in the DFT code, with a search for lower electronic states (244 atoms): 5,818 s on 16 vCPUs (Intel Xeon).", "r²SCAN+rVV10 force constants by finite differences in the DFT code, 9 runs (227 to 244 atoms): 2,825 to 23,539 s each on 16 vCPUs (AMD EPYC, Intel Xeon).", "r²SCAN+rVV10 force constants by finite differences in the DFT code (17 atoms): 713 s on 8 vCPUs (AMD EPYC)."]}